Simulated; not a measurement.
{"formula": "YRh4ZnIn2", "space_group": "P4/mmm", "property": "surface energy and work function", "of": {"face": "(0 0 1)", "terminations": ["YIn, with 2 Rh at 1.73 Å beneath it as cut", "2 Rh, with ZnIn at 1.50 Å beneath it as cut"]}, "method": {"name": "r²SCAN on a slab", "program": "dft", "known_error": "In our r²SCAN tests, work functions were 0.2 eV too low on average and up to 0.7 (37 faces of 16 crystals), and five elements' mean surface energies within 21% of measurement; compounds' are untested."}, "notes": ["The surface stress is rough: in our test on one face of a metal, it went from 0.8 to 1.9 N/m with the mesh and the thickness.", "The cut breaks 19.7 Rh–In (2.84 Å), 19.7 Y–Rh (2.84 Å), 4.9 Y–In (3.23 Å) and 4.9 Zn–In (3.23 Å) bonds per nm², for the two new faces together.", "The slab's two sides differ, so its energy and stress are their means, and any pair of numbers is in the order of the terminations.", "The slab is bare and stoichiometric. A learned potential (PET-OMat) chose its cut and starting positions, from which r²SCAN relaxed it, with its middle held. A reconstruction may have been missed, and no other thickness was tried."], "structure": {"cell": {"a": 4.506, "c": 6.458}, "sites": [["Y", "1a", 0, 0, 0], ["Rh", "4i", 0, 0.5, 0.2682], ["Zn", "1d", 0.5, 0.5, 0.5], ["In", "1b", 0, 0, 0.5], ["In", "1c", 0.5, 0.5, 0]], "relaxed_in": "r²SCAN", "starting_structure": "a calculated one from the Open Quantum Materials Database", "slab": {"atoms": 16, "thickness_A": 12.9, "surface_cell": {"a": 4.51, "b": 4.51, "gamma": 90.0}}}, "values": {"mean_surface_energy_J_per_m2": 2.07, "work_function_eV": [3.35, 4.22], "mean_tensile_surface_stress_averaged_over_directions_N_per_m": 1.7, "outer_atoms_move_out_from_slab_middle_A": [{"Y": 0.09, "In": -0.07}, {"Rh": -0.17}]}, "ground_state": {"method": "r²SCAN", "program": "dft", "energy_above_hull_meV_per_atom": 0, "magnetic_order": "none"}, "notes_on_the_results": {"notes": ["Another cut of this face gives 1.88 J/m², as the mean of its two sides.", "Another cut of this face gives 1.94 J/m²."]}, "run_times": {"this_property": ["The learned potential PET-OMat, first guess at the structure, which DFT may not use (8 atoms): 10 s on 4 vCPUs (AMD EPYC).", "The learned potential PET-OMat, screening and relaxations of candidate slabs, 3 runs (at most 112 atoms): from 34 s (1 face) to 2.7 min (13 faces) on 16 vCPUs (AMD EPYC), summing to 4.0 min.", "r²SCAN relaxation in a fixed cell, 6 runs (cell with vacuum): from 26 s (24 atoms, 48 k-points, 4 steps) to 71 s (48 atoms, 20 k-points, 5 steps) on 16 vCPUs, summing to 4.2 min.", "r²SCAN single point, 8 runs: from 16 s (16 atoms, 891 k-points) to 2.5 min (48 atoms, 42 k-points, cell with vacuum) on 16 vCPUs, summing to 6.6 min.", "r²SCAN single point, 4 runs: from 32 s (8 atoms, 1,620 k-points) to 79 s (8 atoms, 1,512 k-points) on 4 vCPUs (Intel Xeon), summing to 3.1 min.", "Together these used 4.2 vCPU-hours.", "These runs were for 6 cuts of its faces together."]}}